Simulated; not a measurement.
{"formula": "Ti", "space_group": "P6_3/mmc", "property": "relaxed structure and ground state", "method": {"name": "RPBE", "program": "dft", "in_general": "The crystal is relaxed with density functional theory in a plane-wave PAW code, using RPBE, a GGA functional, with spin. DFT starts from a learned potential's guess (PET-MAD or PET-OMat) where that lies near the starting structure, and from the starting structure too where the guess goes far. A few collinear magnetic orders are tried wherever a moment survives, and the relaxation keeps the starting symmetry unless such an order lowers it. All this is at 0 K, for perfectly ordered crystals, without zero-point energy, spin–orbit coupling, a Hubbard U or long-range dispersion forces."}, "structure": {"cell": {"a": 2.967, "c": 4.696}, "sites": [["Ti", "2c", "1/3", "2/3", 0.25]], "relaxed_in": "RPBE", "starting_structure": "a measured one from the Crystallography Open Database", "before_relaxation": {"space_group": "P6_3/mmc", "cell": {"a": 2.95, "c": 4.686}, "sites": [["Ti", "2c", "1/3", "2/3", 0.25]]}}, "values": {"volume_Å3_per_atom": 17.9, "density_g_per_cm3": 4.44, "formation_energy_eV_per_atom": 0.0, "band_gap_eV": 0.0, "magnetic_order": "none"}, "measured": ["Measured at an unlisted temperature: a = 2.950 Å and c = 4.686 Å (Acta Geologica Sinica 87, 1275, 2013; COD 9017383). The relaxed volume is 1.4% larger."], "notes_on_the_results": {"notes": ["Relaxed Ti: space group P6_3/mmc, 2 atoms in the primitive cell, 17.90 Å³ per atom, 4.44 g/cm³", "Neighbours: Ti has 12 Ti (6 at 2.91 and 6 at 2.97 Å) [anticuboctahedron].", "Formation energy: 0.000 eV per atom, from hcp Ti (space group P6_3/mmc).", "Magnetism: no moments. No lower state came from starting with parallel or opposed spins.", "Band gap (RPBE): none, so it is a metal. The density of states at the Fermi level, averaged over about 0.1 eV, is 0.98 per eV per atom."]}, "run_times": {"this_calculation": ["RPBE single point, 6 runs: from 1 s (2 atoms, 320 k-points, spin-polarised) to 7 s (4 atoms, 882 k-points, spin-polarised, light settings) on 4 vCPUs (AMD EPYC), summing to 22 s.", "RPBE relaxation, 2 runs (2 atoms): 6 s (3,179 k-points, 6 steps) and 10 s (6,776 k-points, 4 steps) on 4 vCPUs (AMD EPYC).", "RPBE single point with band energies (2 atoms, 1,521 k-points, bands at 424 k-points): 2 s on 4 vCPUs (AMD EPYC).", "Together these used 2.7 vCPU-minutes."]}}